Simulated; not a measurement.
{"formula": "BaSrZn2O2Te2", "space_group": "P3m1", "property": "lattice thermal conductivity", "of": {"temperature_K": 600}, "method": {"name": "the phonons' Boltzmann equation with three-phonon, four-phonon and isotope scattering, and wave-like tunnelling between branches, on forces from r²SCAN", "program": "The DFT code, phono3py 4.13 and FourPhonon 1.3, with our own scripts for the force constants", "known_error": "In our tests near 300 K, some in PBEsol, crystals that were too anharmonic for this method or had imaginary modes came out at 0.3 to 4 times the measured value."}, "notes": ["Ba and Sr are ordered here on sites with like surroundings, over which a real sample may mix them at random. The conductivity is the ordered model's. Scattering by disorder is left out, so the disordered alloy's may be several times lower, above all where it mixes unlike masses.", "An element's sites are numbered in the order in which the structure lists them.", "Wavevectors q are in the reciprocal axes of the conventional cell.", "The values leave out spin–orbit coupling.", "The remaining notes are on the crystal's structure and ground state.", "The gap in r²SCAN is typically 20 to 30% too narrow, by our tests.", "With spin–orbit coupling a gap in r²SCAN is usually too narrow, so it needn't be nearer the real one than the gap without."], "caution": "Some of these results are doubtful; see the notes after them.", "values": {"conductivity_W_per_m_K": null}, "structure": {"cell": {"a": 4.253, "c": 12.599}, "sites": [["Ba", "1a", 0, 0, 0], ["Sr", "1b", "1/3", "2/3", 0.5003], ["Zn", "1c", "2/3", "1/3", 0.3066], ["Zn", "1c", "2/3", "1/3", 0.7916], ["O", "1c", "2/3", "1/3", 0.4566], ["O", "1c", "2/3", "1/3", 0.942], ["Te", "1a", 0, 0, 0.7074], ["Te", "1b", "1/3", "2/3", 0.222]], "relaxed_in": "r²SCAN", "starting_structure": "a calculated one from the Open Quantum Materials Database"}, "ground_state": {"method": "r²SCAN", "program": "dft", "energy_above_hull_meV_per_atom": 29, "magnetic_order": "none"}, "notes_on_the_results": {"notes": ["The conductivity isn't settled, since in displacements as large as thermal motion's at 600 K the cubic forces are 32.6% of the harmonic ones, and we trust force constants of the lattice at rest only up to 30%. Its phonons' widths are on average 5.1% of their frequencies. The fitted force constants give no imaginary phonon.", "The solution itself came to 1.89 W/(m K), as a mean over directions. That and the figures below may be far off, and count as no values. In our tests, crystals that were too anharmonic mostly came out at 0.4 to 0.9 times their measured conductivities, but CuI at 4 times. The force constants were fitted to the forces in 170 randomly displaced supercells, with Born charges found by perturbation theory with r²SCAN.", "By direction, the solution came to 2.41 W/(m K) in the plane of a and b, and 0.85 along c.", "The heat capacity is 1.64 MJ/(m³ K). In displacements as large as classical thermal motion's, the cubic forces are 33% of the harmonic ones. The strongest bonds set that figure, which says little of a loosely held atom. Over all the modes, most of which carry little heat, the phonons' widths are on average 5.1% of their frequencies, and would be 3.2% without four-phonon scattering. Four-phonon collisions make 16% of the scattering of those that carry the heat.", "Half of the heat is carried by phonons below 47 cm⁻¹, and nine tenths below 104, in a spectrum that reaches 583 and whose widest gap runs from 354 to 494. Half is carried by free paths of over 11 nm, in modes that hold 2.6% of the heat capacity. Half is carried by phonons that are faster than 1.7 km/s, and half by those that live longer than 5.9 ps. These medians follow whichever modes still carry the heat, so more scattering can raise them. Those figures are of the mean over directions. In the worst one, half of the heat is carried by modes that hold 0.38% of the heat capacity, and the carriers' velocities have a median component that way of 1.5 km/s, and their lifetimes a median of 8.8 ps. In the best, those are 2.0%, 1.3 km/s and 5.6 ps.", "By frequency, in steps of 20 cm⁻¹ from zero, the shares of the heat are 14, 28, 25, 16, 7, 5 and 2%, with 4% above 140. By branch, counted from the lowest at each wavevector, the first 6 carry 18, 23, 21, 8, 8 and 4%, and the other 18 together 18%.", "These are the 8 modes with the largest shares of the heat on this mesh of 1,445 wavevectors, each with its number of equivalent wavevectors, its frequency, speed and lifetime, and their joint share: branch 3 at q = (1/17, 0, 0), ×6, 22 cm⁻¹, 4.1 km/s, 54 ps, 7.8%; branch 2 at q = (1/17, 0, 0), ×6, 11 cm⁻¹, 2.0 km/s, 180 ps, 6.6%; branch 1 at q = (1/17, 0, 0), ×6, 11 cm⁻¹, 2.1 km/s, 37 ps, 1.5%; branch 3 at q = (1/17, 1/17, 0), ×6, 37 cm⁻¹, 3.4 km/s, 19 ps, 1.4%; branch 3 at q = (0, 1/17, 1/5), ×6, 29 cm⁻¹, 3.8 km/s, 11 ps, 1.3%; branch 3 at q = (1/17, 0, 1/5), ×6, 28 cm⁻¹, 3.6 km/s, 12 ps, 1.2%; branch 3 at q = (2/17, 0, 0), ×6, 43 cm⁻¹, 3.7 km/s, 14 ps, 1.2%; branch 2 at q = (0, 1/17, 1/5), ×6, 17 cm⁻¹, 2.2 km/s, 24 ps, 0.9%. The modes nearest Γ also stand for the longer waves that the mesh misses, so their shares, and those of the lowest frequencies, depend on the mesh. The four-phonon rates are sampled at random, so the lifetime and share of a mode that is scattered mostly that way can be far off.", "It would be 22% higher without four-phonon scattering, 1% higher with one isotope of each element, and 5% lower by relaxation times, which treat every collision as resisting the flow. Tunnelling between modes gives 6% of it, or 0.12 W/(m K), which is left out of the shares of the heat above. Our own correction for the longest sound waves, which phono3py's mesh samples poorly, gives 9% of the conductivity. In grains of 100 nm, whose walls scatter every phonon, it is 1.48 W/(m K), or 78% as much. That includes 0.12 W/(m K) of tunnelling, which was calculated again with the walls' scattering added to the modes' widths. Of the heat in those grains, tunnelling aside, half is carried below 55 cm⁻¹ and nine tenths below 112, and the lowest three branches carry 54%. With tunnelling, the conductivity within such a grain is 1.88 W/(m K) along a, 1.88 along b and 0.68 along c. Tunnelling isn't calculated again for the mean values without four-phonon scattering and with one isotope of each element, but is held at 0.12 W/(m K).", "By the fitted force constants, the lowest optical mode at Γ is 40 cm⁻¹, moving the atoms mostly perpendicular to c, with 43% of its kinetic energy on Te (25% on Te2 and 18% on Te1), 24% on Zn (15% on Zn1), 17% on Ba and 12% on Sr; and the lowest mode of the waves that double the cell, at A, is 25 cm⁻¹, moving the atoms mostly perpendicular to c, with 40% of its kinetic energy on Ba, 37% on Te (31% on Te1) and 19% on Zn (17% on Zn2). Under 40 cm⁻¹ the fit can be off by tens of cm⁻¹, and can hide a weak instability. A mode can be low because its atoms are heavy, so these shares needn't show which atom is held most loosely.", "At 600 K its phonons are strongly damped. Heat then also shifts their frequencies, which is left out, and can change the value by a third or more.", "A separate calculation of its harmonic spectrum, by frozen waves, found no imaginary mode at its own wavevectors."]}, "run_times": {"this_property": ["Drawing of randomly displaced supercells: 1 s on 4 vCPUs (AMD EPYC).", "r²SCAN single point, 172 runs: from 9 s (24 atoms, 4 k-points) to 24 s (40 atoms, 4 k-points) on 4 vCPUs (AMD EPYC), summing to 43 min.", "r²SCAN single point, 2 runs (40 atoms, 8 k-points): 11 to 14 s each on 16 vCPUs (AMD EPYC).", "r²SCAN DFPT permittivity and Born charges with their ground state (8 atoms, 144 k-points, further k-points of its own for the field's response): 27 s on 16 vCPUs (AMD EPYC).", "phono3py and FourPhonon, phonon Boltzmann transport with three-phonon scattering and randomly sampled four-phonon processes, after a fit of force constants to given forces (8 atoms, 1,445 three-phonon q-points): 4.5 min on 16 vCPUs (Intel Xeon).", "Together these used 4.3 vCPU-hours."]}}